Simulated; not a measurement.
{"formula": "Hf4VN4", "space_group": "I4/m", "property": "magnetic moments under pressure", "method": {"name": "r²SCAN, from cells of slightly less and more volume with the shape and atoms relaxed, at 0 K", "program": "dft", "known_error": "In our tests of r²SCAN on three strongly magnetic metals, the net moment's fall with pressure was within 12% of the measured one in two of them, but three times too small in YFe₂, and in 29 crystals whose d ln m/d ln V was 1 or more, another meta-GGA found no magnetic order in half, and typically differed by a factor of two in the rest."}, "notes": ["The values leave out spin–orbit coupling.", "The remaining notes are on the crystal's structure and ground state.", "A non-collinear magnetic order, of which none was calculated, may be lower.", "r²SCAN can give a metal moments that are too large, or that the real one lacks, and can choose the wrong order."], "structure": {"cell": {"a": 6.986, "c": 4.528}, "sites": [["Hf", "8h", 0.1977, 0.3941, 0], ["V", "2a", 0, 0, 0], ["N", "8h", 0.0981, 0.7003, 0]], "relaxed_in": "r²SCAN", "starting_structure": "a guess, made by putting other elements into a known structure and scaling its cell"}, "values": {"log_moment_slope_with_log_volume": 4.3, "hydrostatic_bulk_modulus_GPa": 211}, "ground_state": {"method": "r²SCAN", "program": "dft", "energy_above_hull_meV_per_atom": 114, "magnetic_order": "ferromagnetic"}, "notes_on_the_results": {"notes": ["With 2% less and more volume (steps of 0.02 in ln V), and the shape and atoms relaxed, in the same magnetic order, the pressure changes by +4.49 and −3.94 GPa, which is a bulk modulus of 211 GPa. Each 1% of volume changes a by 0.41% and c by 0.19%.", "The integral of the spin density's size, which is 0.27 μB per atom, changes by −8.56% when squeezed and by +8.65% when stretched, so d ln m/d ln V is 4.30. The net moment changes by −0.076 and +0.108 μB per formula unit."]}, "run_times": {"this_property": ["r²SCAN relaxation in a fixed cell, 7 runs (9 atoms, 864 k-points, spin-polarised): from 17 s (2 steps) to 37 s (3 steps) on 16 vCPUs, summing to 3.1 min."]}}